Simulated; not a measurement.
{"formula": "AuInS", "space_group": "P2_1/c", "property": "point defect", "of": {"defect": "S on In's site"}, "method": {"name": "DD-RSH-CAM supercell at one k-point, with the atoms held where r²SCAN left them after a search in PBEsol, and corrected for its size", "program": "VASP 6.6.1, with our DFT code for the band gap and the permittivities, and pydefect 0.10.1 for the correction"}, "notes": ["Charges from +3 to −3 were calculated, in a supercell of 48 atoms whose images lie 9.9 Å apart. There, at one mean-value k-point, away from Γ, VASP relaxed 30 defect structures with PBEsol, and then, with r²SCAN, the best at each charge that the defect held. A relaxation stops, often at its first step in the second functional, once it is predicted to gain under 4 meV more in the first or 8 meV in the second, and that gain is counted. One that runs out of steps may have up to 50 meV left. The size correction (after Kumagai and Oba) uses a static permittivity of 12 to 25 by axis.", "Only the nearest neighbours are listed, so longer bonds may be left out.", "The remaining notes are on the crystal's structure and ground state.", "The gap in r²SCAN is typically 20 to 30% too narrow, by our tests."], "caution": "Some of these results are doubtful; see the notes after them.", "values": {"host_band_gap_eV": 1.31, "stable_charges": [1, -1, -3], "further_charges_may_be_stable": true, "transition_levels": [{"charges": "+1/-1", "above_valence_band_eV": 0.77, "below_conduction_band_eV": 0.53}, {"charges": "-1/-3", "above_valence_band_eV": 1.26, "below_conduction_band_eV": 0.04}]}, "structure": {"cell": {"a": 6.608, "b": 6.419, "c": 7.206, "beta": 114.58}, "sites": [["Au", "4e", 0.2342, 0.2417, 0.2561], ["In", "4e", 0.3674, 0.6139, 0.1963], ["S", "4e", 0.1397, 0.6263, 0.8017]], "relaxed_in": "r²SCAN", "starting_structure": "a calculated one from the Alexandria database"}, "ground_state": {"method": "r²SCAN", "program": "our DFT code", "energy_above_hull_meV_per_atom": 42, "magnetic_order": "none"}, "notes_on_the_results": {"notes": ["VASP then ran DD-RSH-CAM on seven of the defect's structures and on the perfect cell, with the atoms held. Those are the states that were stable in r²SCAN or might become so, and the hybrid hasn't tested any other charge. The valence-band top is the perfect cell's highest level, moved by r²SCAN's step from its k-point to the true top, and the gap of 1.3 eV is DD-RSH-CAM's by our DFT code. These values leave out spin–orbit coupling, which hardly changes the ground state's gap. DD-RSH-CAM's share of exact exchange falls from 100% at short range to 8% at long range, which is the inverse of the crystal's electronic permittivity, and is half way between at 0.4 Å. Where a band edge is made of d levels whose shell isn't full, DD-RSH-CAM's gap can be far too wide: by 1 to 3 eV in the monoxides from MnO to NiO (Liu et al., 2020, J. Phys.: Condens. Matter 32, 015502). In our tests it is 0.7 eV too wide in TiO₂, whose shell is empty, and in LiCoO₂, whose cobalt has no moment, it is 6.5 eV where HSE06 gives 4.2.", "A carrier is widely spread in the hybrid. In so small a cell its exchange with itself and the size correction then make its level too deep, so that isn't settled.", "A charge of +2 isn't counted, since its last carriers are probably the band's own, which only so small a cell holds near the defect.", "As the Fermi level rises through the gap, the defect's charge seems to go from +2 to +1, then −1, then −3. (+2/+1) isn't settled, and came out 0.02 eV above the valence-band top and 1.28 eV below the conduction-band bottom. (+1/−1) lies 0.77 eV above the valence-band top and 0.53 eV below the conduction-band bottom. It takes more than one electron at once (negative U), and there the charge 0 lies 0.12 eV higher. (−1/−3) lies 1.26 eV above the valence-band top and 0.04 eV below the conduction-band bottom. It takes more than one electron at once, but there the charge −2 lies 0.07 eV higher, so near that a negative U isn't shown.", "Counting from the valence-band top, the study from r²SCAN's energies, in HSE06's gap of 1.4 eV, has (+1/0) at 0.70 eV; (0/−1) at 0.76 eV. That puts (+1/0) 0.69 eV and (0/−1) 0.62 eV below HSE06's conduction-band bottom.", "At a charge of +2, with one unpaired electron and 39% of the atoms' spin on one S, it has 1 S at 2.09 Å and 2 Au at 2.42 to 2.45 Å, where In had 2 S at 2.56 to 2.61 Å and 2 Au at 2.64 Å (of which 1 S is now 2.96 Å away). At a charge of +1, it has 1 S at 2.18 Å and 2 Au at 2.41 to 2.45 Å, where In had 2 S at 2.56 to 2.61 Å and 2 Au at 2.64 Å (of which 1 S is now 3.64 Å away), and lies 0.8 Å off the site. At a charge of −1, it has 2 Au at 2.37 to 2.40 Å and 1 In at 2.81 Å, where In had 2 S at 2.56 to 2.61 Å and 2 Au at 2.64 Å (of which 2 S are now 3.33 to 3.95 Å away), and lies 1.4 Å off the site. At a charge of −3, it has 1 Au at 2.31 Å and 2 In at 2.55 to 2.75 Å, where In had 2 S at 2.56 to 2.61 Å and 2 Au at 2.64 Å (of which 1 Au is now 3.13 Å away and 2 S are now 3.36 to 4.26 Å away), and lies 1.5 Å off the site.", "In DD-RSH-CAM some of the charge is in a band at a charge of +3, so that state is left out.", "At a charge of +2 a carrier has a wide orbital, which in so small a cell gains up to 0.15 eV too much by exchange with itself, so it may be bound that much less.", "That near the valence-band top, and at so high a charge, (+2/+1) may not lie in the gap at all, given the error of the correction for the cell's size. That near the conduction-band bottom, and at so high a charge, (−1/−3) may not lie in the gap at all, given the error of the correction for the cell's size."], "on_the_method": {"known_error": "This sort of defect wasn't checked systematically, but donors' levels deeper than 0.1 eV were 0.4 eV from measured ones on average, and anion vacancies' 0.2 eV."}}, "run_times": {"this_property": ["Our DFT code, r²SCAN DFPT permittivity and Born charges with their ground state (12 atoms, 90 k-points, 7×7×7 k-mesh for the density and further k-points of its own for the field's response): 1.8 min on 16 vCPUs (AMD EPYC).", "Our DFT code, RPA@r²SCAN dielectric matrix at one q-point with its ground state (12 atoms, 4 k-points, 1,160 empty bands, 150 eV screening cutoff): 1.9 min on 16 vCPUs (Intel Xeon).", "Our DFT code, DD-RSH-CAM single point (12 atoms, 64 k-points): 2.3 min on 16 vCPUs (Intel Xeon).", "Our DFT code, DD-RSH-CAM's screened stand-in single point with band energies (12 atoms, 64 k-points, bands at 7 k-points): 4.5 min on 16 vCPUs (Intel Xeon).", "Our DFT code, r²SCAN single point (12 atoms, 36 k-points): 12 s on 4 vCPUs (Intel Xeon).", "Our DFT code, HSE06 single point with band energies (12 atoms, 64 k-points, bands at 7 k-points): 3.3 min on 16 vCPUs (AMD EPYC).", "Our DFT code, r²SCAN single point with band energies (12 atoms, 80 k-points, bands at 4 k-points): 20 s on 4 vCPUs (Intel Xeon).", "Our DFT code, r²SCAN DFPT Γ-point phonons, permittivity and Born charges with their ground state (12 atoms, 90 k-points, 7×7×7 k-mesh for the density and further k-points of its own for the field's response): 2.1 min on 16 vCPUs (AMD EPYC).", "pydefect, finite-size charge corrections, 39 runs: 1 to 3 s each on 4 vCPUs, summing to 80 s.", "Its runs, timed or not, include those on the perfect crystal, and the semilocal search for the defect's structures."]}}